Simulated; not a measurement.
{"formula": "MgSeO3", "space_group": "Pnma", "property": "point defect", "of": {"defect": "Cu on Mg's site"}, "method": {"name": "r²SCAN supercell at one k-point, searched from several starting structures in PBEsol, relaxed in VASP, given its energies by single points in our DFT code, corrected for its size, and set against HSE06's band edges", "program": "VASP 6.6.1 for the supercells' structures, with our DFT code for their energies, our DFT code for the band edges and the permittivity, and pydefect 0.10.1 for the correction", "known_error": "Twenty-nine levels of Ti to Cu, nearly all in tetrahedral semiconductors, were 0.2 eV from measured ones on average, but both in gaps of over 3.5 eV were 0.8 too high; formation energies were 0.5 eV off for Schottky and Frenkel pairs, nearly all in halides, and a like calculation of neutral oxygen vacancies was 0.8 eV off. All those tests but the oxygen vacancies' had VASP's energies for the supercells, and not our DFT code's. The cells weren't relaxed again in our DFT code, which would usually change the energies only slightly. A capture's relaxation and emission peak are more sensitive to that."}, "notes": ["Charges from +1 to −3 were calculated, in a supercell of 80 atoms whose images lie 10.0 Å apart. There, at one mean-value k-point, away from Γ, VASP relaxed 17 defect structures with PBEsol, and then, with r²SCAN, the best at each charge that the defect held. A relaxation stops, often at its first step in the second functional, once it is predicted to gain under 4 meV more in the first or 8 meV in the second, and that gain is counted. One that runs out of steps may have up to 50 meV left. The size correction (after Kumagai and Oba) uses a static permittivity of 7.2 to 10.6 by axis.", "Where Cu has a partly filled d or f shell, its levels are less sure, since r²SCAN misplaces such a shell.", "The remaining notes are on the crystal's structure and ground state.", "A real form can lie above another if it is made at high pressure or temperature. DFT can also misrank two forms, as r²SCAN puts rutile above anatase, and hcp Co above bcc.", "The gap in r²SCAN is typically 20 to 30% too narrow, by our tests."], "caution": "The crystal's structure or ground state is in some doubt; see the notes after the results.", "values": {"host_band_gap_eV": 5.61, "stable_charges": [1, 0, -1], "transition_levels": [{"charges": "+1/0", "above_valence_band_eV": 0.61, "below_conduction_band_eV": 5.0}, {"charges": "0/-1", "above_valence_band_eV": 2.81, "below_conduction_band_eV": 2.8}], "formation_energy_with_fermi_level_at_valence_band_top_eV": {"+1": -0.14, "0": 0.48, "-1": 3.29, "-3": 15.36}, "formation_energy_with_fermi_level_in_mid_gap_eV": 0.48, "growth_for_these_energies": {"favours_the_defect": "most", "chemical_potentials_from_elements_at_0_K_eV": {"Cu": -0.31, "Mg": -4.99}, "in_equilibrium_with": ["solid CuO from the Materials Project", "solid MgSe₂O₅ from the Materials Project"]}, "unpaired_electrons": {"+1": 2, "0": 1, "-1": 0}, "capture_of_a_carrier": {"charge_before": -1, "captures": "hole", "zero_phonon_line_eV": 2.81, "relaxation_energy_eV": 0.78, "mean_phonon_energy_meV": 55, "huang_rhys_factor": null, "classical_barrier_to_nonradiative_capture_eV": null, "emission_peak_if_radiative_eV": 2.03, "emission_width_at_300_K_eV": 0.55}}, "structure": {"cell": {"a": 5.933, "b": 7.663, "c": 5.004}, "sites": [["Mg", "4a", 0, 0, 0], ["Se", "4c", 0.0224, 0.25, 0.4819], ["O", "4c", 0.0691, 0.25, 0.8208], ["O", "8d", 0.1825, 0.0787, 0.3619]], "relaxed_in": "r²SCAN", "starting_structure": "a calculated one from the Materials Project"}, "ground_state": {"method": "r²SCAN", "program": "our DFT code", "energy_above_hull_meV_per_atom": 37, "magnetic_order": "none"}, "notes_on_the_results": {"notes": ["Aligned by the mean electrostatic potential, HSE06's valence-band top lies 0.59 eV below r²SCAN's, and its conduction-band bottom 0.39 eV above r²SCAN's, whose gap is 4.63 eV with the supercell's settings. Unless it is said below, a deep level stays put while those edges move, so its depth changes by that edge's shift.", "The formation energies and levels are from single points in our DFT code with r²SCAN, at the same k-point, on the structures that VASP relaxed: the perfect cell's and the defect's at charges of +1, 0, −1 and −3. The elements' energies are our DFT code's too, as the chemical potentials are. The structures, the spins, the orbitals that decide which states count and the relaxation that follows a capture are VASP's. So are r²SCAN's own gap and band edges above, and the energy by which the perfect crystal traps a carrier, which therefore compares only roughly with the energies here.", "At a charge of −1, it has 6 O at 2.16 to 2.42 Å, where Mg had 6 O at 2.09 to 2.19 Å. At a charge of 0, with one unpaired electron and 70% of the atoms' spin on one Cu, it has 6 O at 2.00 to 2.35 Å, where Mg had 6 O at 2.09 to 2.19 Å. At a charge of +1, with two unpaired electrons and 47% of the atoms' spin on one Cu, it has 6 O at 2.04 to 2.12 Å, where Mg had 6 O at 2.09 to 2.19 Å.", "At a charge of −1 the defect can capture a hole from the valence-band top, which frees 2.81 eV. The atoms then move, by 2.2 amu^½ Å in mass-weighted distance, and give 0.78 eV to phonons, so the emission peaks at 2.03 eV. Of that relaxation, 0.34 eV is the correction for the cell's size, mostly for the ions' polarisation beyond it. The motion and its forces are only those within the cell. By the forces that set off that motion, the phonons' mean energy is 55 meV. That makes the band 0.49 eV wide at half its height in the cold, and 0.55 eV at 300 K. The classical barrier to capture and the Huang–Rhys factor are too sensitive to the small forces that were left on the initial structure to be given. Any error in HSE06's gap passes into these energies. Stiff modes rule the phonons' mean energy, so a Huang–Rhys factor made from it would be a lower bound. This isn't the light of a transition within Cu's own d or f shells, which wasn't calculated. The hole is taken from its band's edge, though by this method it first traps itself in this crystal, by 0.47 eV, which would lower the zero-phonon line by as much. In our tests in GaN, this method's emission peaks were 0.15 to 0.9 eV too low.", "O₂ is taken as no richer than at 1000 K and 1 bar, and all else is at 0 K. With the Fermi level less than 0.14 eV above the valence-band top, or less than 2.33 eV below the conduction-band bottom, its energy is below zero, so it would form until it had pushed the Fermi level back.", "At a charge of −3, where it isn't stable, the last carriers may be the band's own, which only so small a cell holds near the defect. By this method, the last hole at a charge of +1 is bound hardly more deeply, if at all, than one that traps itself in the perfect crystal, which gains 0.47 eV with its self-interaction avoided. So it may belong or pass to the host, and that charge may not be stable. Each charge's spin was chosen at a k-point that splits degenerate levels, and in PBEsol unless another came close there, so a higher one may be the true one. Only the nearest neighbours are listed, so longer bonds may be left out. HSE06 often makes so wide a gap too narrow, by a few tenths of an eV or, in the widest, by over 2 eV, so levels may lie further from one edge or both than is given, and one just inside the true gap may be missed. The edges' error also passes into the formation energies of charged states, and of those with a shallow or localised carrier.", "The remaining notes are on the crystal's structure and ground state.", "The crystal lies 37 meV per atom above another structure of this formula, one built by analogy with a form of NiSeO₃, in space group C2/c."]}, "run_times": {"this_property": ["Our DFT code, r²SCAN single point (20 atoms, 54 k-points): 10 s on 4 vCPUs (AMD EPYC).", "Our DFT code, HSE06 single point with band energies (20 atoms, 24 k-points, bands at 2 k-points): 53 s on 16 vCPUs (AMD EPYC).", "Our DFT code, r²SCAN single point with band energies (20 atoms, 96 k-points, bands at 4 k-points): 14 s on 4 vCPUs (AMD EPYC).", "Our DFT code, r²SCAN DFPT Γ-point phonons, permittivity and Born charges with their ground state (20 atoms, 54 k-points, further k-points of its own for the field's response): 34 s on 16 vCPUs (AMD EPYC).", "pydefect, finite-size charge corrections, 20 runs: 2 to 3 s each on 4 vCPUs (AMD EPYC), summing to 41 s.", "Our DFT code, r²SCAN single point, 5 runs (80 atoms, 1 k-point): from 41 s to 1.9 min (spin-polarised) on 4 vCPUs (Intel Xeon), summing to 6.0 min.", "Its runs, timed or not, include those on the perfect crystal, and any on an element, but not those behind its hull of competing phases."]}}